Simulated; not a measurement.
{"formula": "HfZr6Nb", "space_group": "Amm2", "property": "plasma frequency and Fermi velocity", "method": {"name": "r²SCAN", "program": "The DFT code and BoltzTraP2 26.3.1", "known_error": "In our tests on 28 metals, its plasma frequencies missed the measured ones by 13% in the median and were mostly too high, most of all in the magnets Fe and FeSn, at 1.7 and 2.6 times the measured."}, "notes": ["BoltzTraP2 interpolated the bands from 510 irreducible k-points. The sums over the Fermi surface are at 300 K, without spin–orbit coupling. The plasma frequency is Drude's, unscreened. All electrons are taken to have one mean free path λ, which isn't calculated. Correlations that make electrons heavier are left out."], "structure": {"cell": {"a": 4.741, "b": 7.973, "c": 9.519}, "sites": [["Hf", "2a", 0, 0, 0], ["Zr", "2b", 0.5, 0, 0.2112], ["Zr", "2b", 0.5, 0, 0.7714], ["Zr", "4d", 0, 0.221, 0.271], ["Zr", "4e", 0.5, 0.2147, 0.4995], ["Nb", "2a", 0, 0, 0.5578]], "relaxed_in": "r²SCAN", "starting_structure": "a calculated one from the Alexandria database"}, "values": {"plasma_frequency_eV": 3.01, "rms_fermi_velocity_1e5_m_per_s": 3.08, "resistivity_times_mean_free_path_1e-16_ohm_m2": 18.3, "lowest_plasma_frequency_eV": 2.37, "highest_plasma_frequency_eV": 3.28, "resistivity_times_mean_free_path_along_best_axis_1e-16_ohm_m2": 15.0, "resistivity_times_mean_free_path_along_worst_axis_1e-16_ohm_m2": 29.6}, "ground_state": {"method": "r²SCAN", "program": "dft", "energy_above_hull_meV_per_atom": 89, "magnetic_order": "none"}, "notes_on_the_results": {"notes": ["The plasma frequency is 3.28 eV along b, 3.28 along c and 2.37 along a, with a root mean square of 3.01. On their own k-mesh, these sums have 0.82 states per eV and atom at the Fermi level.", "The resistivity times λ is 15.0 × 10⁻¹⁶ Ω m² along b, 15.7 along c and 29.6 along a, with a harmonic mean of 18.3."]}, "run_times": {"this_property": ["r²SCAN single point with band energies (8 atoms, 250 k-points, bands at 84 k-points): 33 s on 4 vCPUs (Intel Xeon).", "r²SCAN single point with band energies, 4 runs (8 atoms, 250 k-points): from 16 s (bands at 320 k-points) to 24 s (bands at 200 k-points) on 16 vCPUs (AMD EPYC), summing to 84 s.", "BoltzTraP2, band interpolation and Boltzmann transport, 3 runs (8 atoms, 10 bands): from 3 s (84 irreducible k-points) to 5 s (510 irreducible k-points) on 4 vCPUs (AMD EPYC), summing to 11 s.", "Together these used 25 vCPU-minutes."]}}